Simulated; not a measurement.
{"formula": "K2ZrRe2N6", "space_group": "C2/m", "property": "effective masses", "method": {"name": "r²SCAN without spin–orbit coupling or phonons, as the bare bands' conductivity masses, averaged over each edge's carriers at 300 K", "program": "The DFT code and BoltzTraP2 26.3.1"}, "notes": ["A carrier's mass is the harmonic mean over directions.", "The distance to the next band is the least at one k-point, among the states within 0.1 eV of the edge.", "Spin–orbit coupling on its heavy atoms can change the masses markedly.", "Coordinates of k are in the reciprocal axes of the conventional cell."], "caution": "Some of these results are doubtful; see the notes after them.", "structure": {"cell": {"a": 10.489, "b": 6.049, "c": 7.057, "beta": 120.82}, "sites": [["K", "4i", 0.2185, 0, 0.6772], ["Zr", "2a", 0, 0, 0], ["Re", "4i", 0.4359, 0, 0.2812], ["N", "4i", 0.2447, 0, 0.1894], ["N", "8j", -0.0004, 0.2546, 0.7786]], "relaxed_in": "r²SCAN", "starting_structure": "a calculated one from the Alexandria database"}, "values": {"electron_mass_mₑ": 0.56, "electron_masses_by_direction_mₑ": {"at 10° from c": 0.44, "along b": 0.46, "at 10° from the normal to the bc plane": 1.1}, "electron_density_of_states_mass_mₑ": 1.0, "effective_density_of_conduction_states_at_300_K_per_cm3": 2.5e+19, "conduction_bottom_at": "zone-boundary point k = (0.5, 0.5, 0)", "distance_to_the_next_conduction_band_eV": 1.53, "hole_mass_mₑ": 1.8, "hole_masses_by_direction_mₑ": {"along b": 1.1, "along a": 1.5, "normal to the ab plane": 11}, "hole_density_of_states_mass_mₑ": 2.4, "effective_density_of_valence_states_at_300_K_per_cm3": 9.3e+19, "valence_top_at": "Γ", "distance_to_the_next_valence_band_eV": 0.35}, "ground_state": {"method": "r²SCAN", "program": "dft", "energy_above_hull_meV_per_atom": 40, "magnetic_order": "none"}, "notes_on_the_results": {"notes": ["The gap of these bands, 0.75 eV, is well under HSE06's with spin–orbit coupling, 1.40, so their edges may be other states than the real ones, or have other shapes.", "The remaining notes are on the crystal's structure and ground state.", "At its size, the gap in r²SCAN is typically 20 to 40% too narrow, by our tests, and can be under half the real one."], "on_the_method": {"known_error": "These bands' gap is far from HSE06's, which our tests don't cover, and a light band's mass can then be off by a factor of two or more."}}, "run_times": {"this_property": ["r²SCAN single point with band energies, 5 runs (11 atoms, 5×5×5 k-mesh): from 4 s (bands at 85 k-points) to 6 s (bands at 320 k-points) on 16 vCPUs (AMD EPYC), summing to 26 s.", "BoltzTraP2, band interpolation and Boltzmann transport (11 atoms, 3 bands, 604 irreducible k-points): 5 s on 4 vCPUs (AMD EPYC).", "Together these used 7.3 vCPU-minutes."]}}